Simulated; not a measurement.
{"property": "binding of a point defect to a dislocation", "host": "AlSb", "host_structure": "zinc-blende", "dislocation": "90° Shockley partial", "burgers_vector": "1/6⟨112⟩, 2.52 Å long", "line": "⟨110⟩", "glide_plane": "{111}", "core": "Sb core", "form": "glide set, with the double-period reconstruction", "defect": "P in place of Al", "series": ["Substitutes for Al, and its vacancy, at the 90° Shockley partial (Sb core; double period) in AlSb, by defect", "P in place of Al at the dislocations of AlSb, by dislocation"], "definition": "The defect's energy in the perfect crystal less that at its best place found at the core, each over the same cell without it, so that a positive value means attraction. The defect is defined by the atoms added and removed, and may take any shape. The main value has the Fermi level 40% of the way up each method's own gap, which is about as near to the middle as the clean cores stay neutral in both r²SCAN and HSE06, and on each side the charge that HSE06 makes stable there, among those found. The cores' own bands keep their filling. The guest has left its site and is bonded to Al, as when it changes places with a neighbour, both at the core and in the perfect crystal. No start had the guest and that neighbour far apart, which may be lower still.", "cell": "A periodic cell of 576 atoms, 17.5 Å long along the line, has two straight dislocations of opposite sign, joined by a ribbon of intrinsic stacking fault. Each lies 21 Å from the nearest other, and the cell was strained to cancel its mean stress, except along the line. The two cores are chemically unlike, and can carry opposite charges, which shifts each one's electrostatic potential. One dislocation takes the defect.", "method": "Plane-wave PAW DFT in our DFT code, at 0 K, with no vibrations or spin–orbit coupling. Every run has a cutoff of 330 eV (the middle of its fade, and below the program's default for many elements), with our DFT code's larger frozen core for Sb, and Gaussian smearing of 0.01 eV. r²SCAN relaxed the structures, at its own lattice. The values in HSE06 and a dielectric-dependent r²SCAN hybrid (9.7% exact exchange, which is 1/ε∞ in r²SCAN) are single points on those. Each supercell's energy follows our DFT code's search for lower electronic states, magnetic ones included. The reference is a perfect supercell of 576 atoms with the same length along the line. Forces are under 0.02 eV/Å, at the k-point (¼, ¼, ¼). Charged cells have Kumagai and Oba's correction, with r²SCAN's static permittivity (a mean of 11.6), and the two cells are aligned by the potential at the atoms farthest from the cores. A charge counts only where our own test finds its carriers bound to the defect, and not spread through the cell or along a core. A carrier that only a hybrid's own relaxation would trap is missed.", "search": "At the core the learned potential PET-MAD made 65 relaxations, from unlike sites and from random leaps. At each charge of the main search another learned potential relaxed 45 starts. DFT relaxed 77 structures: the lowest of those and some sites picked for their strain or bonding, and at other charges its own lowest and some with a bond opened, and some in or beside the form in which the clean core traps a pair of carriers, and some in which the guest had changed places with a neighbour, on selected bonds only. The perfect crystal was searched likewise, with 21 in DFT, some from such a change of places.", "known_errors": "This kind of calculation missed its small check against measurements. In Si, r²SCAN binds neutral O 44% and neutral B 90% more strongly than measured, and neutral Au 53% more weakly, though measurements average over sites. A weaker check of sites, mostly against images of nitride alloys, passed with 9 of 10: in eight cases in GaN, AlN and diamond (four from one experiment) r²SCAN puts the solute on the observed side of the core, as its size alone would, and in GaN it picks the dislocation that gathers more Al, but not the one that gathers more Mg. Binding energies in other hosts, and the charge levels, are unchecked. In 15 repeats, a cell with 1.8 times the atoms changed r²SCAN's binding by 0.025 eV (3%) on average, and by up to 0.08 eV (20%) for a charged dopant in GaAs. In 5, a longer line changed it by 0.016 eV (1%) on average. In 29 random cases, two searches from different seeds, one twice as wide and neither with exchanges of atoms, gave main values within 0.05 eV in 25. For a vacancy and an interstitial in SiC they differed by 0.6 and 0.7 eV (19 and 66%). In 6 cases the energy at some charge differed by over 0.1 eV, so the other charges and the levels are less sure. On 67 bindings in 14 semiconductors, r²SCAN in VASP differed by 0.024 eV (2%) on average, and at most by 0.18 eV (43%), for Cu in InP. That leaves out five in which VASP ended in another spin state, and those in which it gave no value. In 58 tests of r²SCAN, PBEsol and RPBE on small cells, these settings gave forces within 0.5% of those at 600 eV with the default cores.", "doubts": ["A charged defect's binding here includes the electrostatic potential of a charged line, which depends on the distance to the other core, and in a real crystal on its screening.", "Some of these results are doubtful; see the notes after them."], "charge": {"at_the_core": -2, "in_the_perfect_crystal": 0}, "binding_energy_eV": {"r²SCAN": 1.51, "HSE06": 1.34, "dielectric-dependent r²SCAN hybrid": 1.42}, "agreement": "All find attraction. They span 0.17 eV, or 12% of their mean size.", "by_charge": {"+2": {"r²SCAN at the core": "leaves holes in a band", "r²SCAN in the perfect crystal": "3 Al + 1 Sb at 2.49–2.62 Å, 0.0 μB"}, "+1": {"r²SCAN at the core": "3 Al + 1 Sb at 2.37–2.71 Å, 1.0 μB, but not stable while the clean core is neutral, so the core itself may hold these carriers", "r²SCAN in the perfect crystal": "3 Al + 1 Sb at 2.42–2.80 Å, 1.0 μB"}, "0": {"r²SCAN at the core": "3 Al + 1 Sb at 2.40–2.68 Å, 0.0 μB", "r²SCAN in the perfect crystal": "3 Al at 2.36 Å, 0.0 μB", "binding_eV": {"r²SCAN": 0.72, "HSE06": 0.66}}, "−1": {"r²SCAN at the core": "3 Al + 1 Sb at 2.40–2.68 Å, 1.0 μB", "r²SCAN in the perfect crystal": "3 Al + 1 Sb at 2.35–2.82 Å, 1.0 μB", "binding_eV": {"r²SCAN": 1.87, "HSE06": 1.84}}, "−2": {"r²SCAN at the core": "3 Al + 1 Sb at 2.39–2.80 Å, 0.0 μB", "r²SCAN in the perfect crystal": "3 Al + 1 Sb at 2.33–2.82 Å, 0.0 μB", "binding_eV": {"r²SCAN": 3.1, "HSE06": 3.12}}, "−3": {"r²SCAN at the core": "3 Al + 1 Sb at 2.37–2.66 Å, 1.0 μB, but not stable while the clean core is neutral, so the core itself may hold these carriers", "r²SCAN in the perfect crystal": "not calculated"}}, "charge_levels": {"about": "Transitions between the charges that count, in eV above the perfect crystal's valence edge, so with no shallow, hydrogen-like ones. HSE06 has only the charges that r²SCAN makes stable, or nearly so, in or near its gap, at the core or in the crystal. The core's are given only within the window in which the clean core stays neutral, as judged by the clean array's bands and by opening a bond to trap two carriers. Here it's narrowed by a deeper trap, which separate runs found by relaxing a guest's charged form without the guest.", "r²SCAN": {"crystal's_gap": 1.52, "in_the_perfect_crystal": {"+2/+1": 0.04, "+1/0": 0.42, "0/−2": 1.41}, "window": [0.31, 0.63], "at_the_core": "none found", "binding_eV_with_the_Fermi_level_at_the_window's_ends": [0.81, 1.55]}, "HSE06": {"crystal's_gap": 1.79, "in_the_perfect_crystal": {"+2/+1": 0.28, "+1/0": 0.6, "0/−2": 1.61}, "window": [0.31, 0.85], "at_the_core": {"0/−2": 0.38}, "binding_eV_with_the_Fermi_level_at_the_window's_ends": [0.37, 1.61]}}, "by_place": {"about": "r²SCAN's binding at each unlike place that it relaxed, with the charge 0 there and in the perfect crystal. It leaves out 6 where the defect didn't hold that charge or the other dislocation changed, which may be lower. In the crystal the guest has changed places with a neighbour, so a place where it has kept its site is omitted, unless that is the best. Where the guest has left its site, x and y are its own, and the volume is that site's.", "columns": ["x from the core's middle (Å)", "y", "the clean site's volume (% over the crystal's)", "nearest atoms", "binding (eV)"], "rows": [[3.8, -0.5, 1.9, "3 Al + 1 Sb at 2.40–2.68 Å", 0.72], [-0.3, 2.8, 5.3, "3 Al at 2.33–2.39 Å", 0.64], [-2.1, -4.5, -1.8, "3 Al + 1 Sb at 2.34–2.78 Å", 0.39]]}, "structures_in_r²SCAN": {"about": "Of the main states. Atoms are given in Å from the guest, with z along the line, and at the core y normal to {111}. The crystal's nearest neighbours are 2.68 Å apart. A Löwdin charge depends on its basis, and suits only a comparison of the two places.", "clean_core": {"period_ang": 8.74, "in_8.74_ang_of_line": {"rings_of_3_4_5_or_7_atoms": {"5": 4, "7": 8}, "atoms_without_their_four_usual_neighbours": {"Sb bonded to 3 Al and 1 Sb": 4}}, "shortest_and_longest_bonds_ang": {"Al–Sb": [2.61, 2.79], "Sb–Sb": [2.9, 2.9]}, "least_and_greatest_bond_angle_deg": [95, 133]}, "at_the_core": {"ang_from_the_core's_middle": 3.7, "side": "level with its middle", "clean_site's_Voronoi_volume_percent_over_the_crystal's": 1.9, "clean_site's_neighbours": {"Sb": 4}, "electron's_potential_energy_at_the_clean_site_over_the_far_atoms'_eV": -0.53, "nearest_atoms": "3 Al + 1 Sb at 2.39–2.80 Å", "ang_off_its_site": 4.35, "host_atoms_that_moved_over_0.3_bonds": 5, "Lowdin_charge_e": -0.3, "moment_added_to_the_cell_muB": 0.0, "charge_correction_eV": 0.22, "shape": "The guest has left its site and is bonded to Al, as when it changes places with a neighbour. The clean site is the one that it has left.", "atoms": ["P 0.00 0.00 0.00", "Al 1.06 0.89 1.94", "Al 1.07 0.86 -1.95", "Al 0.21 -2.44 0.01", "Sb -2.74 0.59 0.04", "Sb -2.64 -0.24 -2.70", "Sb -0.07 -0.22 -4.11", "Sb -2.23 -3.47 0.12", "Sb -0.02 0.00 4.18", "Sb 0.59 3.56 2.12", "Sb 0.55 3.52 -2.21", "Sb 3.62 0.03 2.13", "Sb 3.62 0.02 -2.18", "Sb 1.47 -3.53 2.13", "Sb 1.46 -3.59 -2.10", "Al -0.72 4.47 -0.04", "Sb -3.27 3.50 -0.05"]}, "in_the_perfect_crystal": {"nearest_atoms": "3 Al at 2.36 Å", "ang_off_its_site": 3.18, "host_atoms_that_moved_over_0.3_bonds": 1, "Lowdin_charge_e": -0.39, "moment_added_to_the_cell_muB": 0.0, "relaxation_volume_from_the_cell's_pressure_ang3": -0.7, "shape": "The guest has left its site and is bonded to Al, as when it changes places with a neighbour.", "atoms": ["P 0.00 0.00 0.00", "Al 2.31 0.47 0.00", "Al -1.15 0.47 -2.01", "Al -1.15 0.47 2.01", "Sb 0.00 -2.95 0.00", "Sb -1.26 3.12 -2.19", "Sb -1.26 3.12 2.19", "Sb 2.53 3.12 0.00", "Sb -3.69 -0.49 2.14", "Sb -3.69 -0.49 -2.14", "Sb 3.70 -0.49 2.13", "Sb 3.70 -0.49 -2.13", "Sb -0.01 -0.48 4.28", "Sb -0.01 -0.48 -4.28", "Al -2.51 3.99 0.00", "Al 1.26 4.00 2.18", "Al 1.26 4.00 -2.18"]}}, "notes_on_the_results": {"doubts": ["Atoms over two bonds from the defect moved by up to 1.7 Å, so the core has shifted or been rebuilt, and the value holds for one defect in each 17 Å of line."]}, "run_times": ["r²SCAN relaxation of the host alone in the dipole's cell, with a search for lower electronic states, in our DFT code (576 atoms): 659 s on 32 vCPUs (AMD EPYC).", "a search of a defect's sites and shapes, with the learned potential PET-MAD, 2 runs (576 atoms): 213 to 283 s each on 16 vCPUs (AMD EPYC 9755, Intel Xeon).", "r²SCAN relaxation of the defect in the dipole's cell, with a search for lower electronic states, in our DFT code, 77 runs (576 atoms): 36 to 227 s each on one H100.", "relaxations with a learned potential, and not DFT, 11 runs (576 atoms): 2 to 13 s each on one shared H100.", "r²SCAN relaxation of the host after the guest has left, in the dipole's cell, with a search for lower electronic states, in our DFT code, 9 runs (576 atoms): 37 to 188 s each on one H100.", "HSE06 single point of the defect in the dipole's cell, with a search for lower electronic states, in our DFT code, 5 runs (576 atoms): 66 to 73 s each on one H100.", "HSE06 single point of the host alone in the dipole's cell, with a search for lower electronic states, in our DFT code (576 atoms): 63 s on one H100.", "r²SCAN relaxation of carriers that the clean core traps, in the dipole's cell, with a search for lower electronic states, in our DFT code, 2 runs (576 atoms): 58 to 95 s each on one H100.", "HSE06 single point of carriers that the clean core traps, in the dipole's cell, with a search for lower electronic states, in our DFT code (576 atoms): 68 s on one H100.", "dielectric-dependent r²SCAN hybrid single point of the defect in the dipole's cell, with a search for lower electronic states, in our DFT code (576 atoms): 91 s on one H100.", "dielectric-dependent r²SCAN hybrid single point of the host alone in the dipole's cell, with a search for lower electronic states, in our DFT code (576 atoms): 90 s on one H100.", "r²SCAN relaxation of the host alone in the perfect supercell, with a search for lower electronic states, in our DFT code (576 atoms): 31 s on one H100.", "r²SCAN relaxation of the defect in the perfect supercell, with a search for lower electronic states, in our DFT code, 21 runs (576 atoms): 34 to 84 s each on one H100.", "HSE06 single point of the defect in the perfect supercell, with a search for lower electronic states, in our DFT code, 5 runs (576 atoms): 63 to 70 s each on one H100.", "HSE06 single point of the host alone in the perfect supercell, with a search for lower electronic states, in our DFT code (576 atoms): 67 s on one H100.", "dielectric-dependent r²SCAN hybrid single point of the defect in the perfect supercell, with a search for lower electronic states, in our DFT code (576 atoms): 95 s on one H100.", "dielectric-dependent r²SCAN hybrid single point of the host alone in the perfect supercell, with a search for lower electronic states, in our DFT code (576 atoms): 93 s on one H100."]}